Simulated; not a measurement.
{"formula": "Y2GeO5", "space_group": "P2_1/c", "property": "infrared spectrum", "method": {"name": "r²SCAN, from the harmonic vibrations at Γ and the Born charges", "program": "dft", "known_error": "In our tests of r²SCAN on 200 measured infrared and Raman lines of 41 crystals, half of the frequencies were within 1.6% and nine in ten within 7%, soft ones worst, but no intensity was compared with a measurement."}, "notes": ["By symmetry, the optical modes are 24Ag + 24Bg, seen in Raman spectra alone; and 23Au + 22Bu, seen in infrared spectra alone.", "Only a few kinds of bond are examined in naming a mode's motion, so it may also stretch others.", "The lines are at their harmonic, transverse frequencies. Stability away from Γ wasn't calculated. Intensities are areas, averaged over directions and for a mole of the formula as it's written. A relative one has the largest as 100, and is null where symmetry forbids the line. Brackets give the direction of the field that is absorbed. Only the main shares of the kinetic energy are given.", "The remaining notes are on the crystal's structure and ground state.", "The gap in r²SCAN is typically 20 to 30% too narrow, by our tests."], "values": {"infrared_active_lines": 45, "strongest_line_cm-1": 363, "its_intensity_km_per_mol": 706, "total_intensity_km_per_mol": 5915, "highest_polar_longitudinal_frequency_cm-1": 851, "lines": [{"frequency_cm-1": 76, "symmetry": "Ag", "relative_intensity": null, "raman_active": true, "kinetic_energy": "Y 52%, Ge 29%, O 19%"}, {"frequency_cm-1": 85, "symmetry": "Bg", "relative_intensity": null, "raman_active": true, "kinetic_energy": "Y 47%, Ge 26%, O 26%"}, {"frequency_cm-1": 107, "symmetry": "Au (∥ b)", "relative_intensity": 0, "raman_active": false, "kinetic_energy": "Y 76%, O 16%"}, {"frequency_cm-1": 111, "symmetry": "Bu (⊥ b)", "relative_intensity": 6, "raman_active": false, "kinetic_energy": "Y 82%"}, {"frequency_cm-1": 111, "symmetry": "Bg", "relative_intensity": null, "raman_active": true, "kinetic_energy": "O 36%, Y 36%, Ge 28%"}, {"frequency_cm-1": 114, "symmetry": "Ag", "relative_intensity": null, "raman_active": true, "kinetic_energy": "Y 82%"}, {"frequency_cm-1": 116, "symmetry": "Au (∥ b)", "relative_intensity": 0, "raman_active": false, "kinetic_energy": "Y 71%"}, {"frequency_cm-1": 122, "symmetry": "Bg", "relative_intensity": null, "raman_active": true, "kinetic_energy": "Ge 36%, O 36%, Y 27%"}, {"frequency_cm-1": 129, "symmetry": "Ag", "relative_intensity": null, "raman_active": true, "kinetic_energy": "Y 78%, O 15%"}, {"frequency_cm-1": 139, "symmetry": "Bu (⊥ b)", "relative_intensity": 0, "raman_active": false, "kinetic_energy": "Y 63%, Ge 22%, O 15%"}, {"frequency_cm-1": 141, "symmetry": "Au (∥ b)", "relative_intensity": 0, "raman_active": false, "kinetic_energy": "Y 54%, O 25%, Ge 21%"}, {"frequency_cm-1": 148, "symmetry": "Au (∥ b)", "relative_intensity": 0, "raman_active": false, "kinetic_energy": "Ge 51%, Y 31%, O 17%", "motion": "shifts GeO₄ groups"}, {"frequency_cm-1": 148, "symmetry": "Ag", "relative_intensity": null, "raman_active": true, "kinetic_energy": "O 49%, Y 35%, Ge 16%"}, {"frequency_cm-1": 156, "symmetry": "Bg", "relative_intensity": null, "raman_active": true, "kinetic_energy": "Y 41%, Ge 34%, O 25%"}, {"frequency_cm-1": 160, "symmetry": "Ag", "relative_intensity": null, "raman_active": true, "kinetic_energy": "Y 90%"}, {"frequency_cm-1": 161, "symmetry": "Au (∥ b)", "relative_intensity": 0, "raman_active": false, "kinetic_energy": "Y 54%, O 36%"}, {"frequency_cm-1": 169, "symmetry": "Bg", "relative_intensity": null, "raman_active": true, "kinetic_energy": "Y 82%"}, {"frequency_cm-1": 170, "symmetry": "Bu (⊥ b)", "relative_intensity": 20, "raman_active": false, "kinetic_energy": "O 54%, Y 27%, Ge 19%"}, {"frequency_cm-1": 173, "symmetry": "Ag", "relative_intensity": null, "raman_active": true, "kinetic_energy": "O 50%, Ge 28%, Y 22%"}, {"frequency_cm-1": 178, "symmetry": "Au (∥ b)", "relative_intensity": 1, "raman_active": false, "kinetic_energy": "Y 59%, O 35%"}, {"frequency_cm-1": 186, "symmetry": "Ag", "relative_intensity": null, "raman_active": true, "kinetic_energy": "Y 82%"}, {"frequency_cm-1": 189, "symmetry": "Bu (⊥ b)", "relative_intensity": 14, "raman_active": false, "kinetic_energy": "O 52%, Ge 28%, Y 20%"}, {"frequency_cm-1": 195, "symmetry": "Au (∥ b)", "relative_intensity": 1, "raman_active": false, "kinetic_energy": "O 53%, Y 26%, Ge 21%"}, {"frequency_cm-1": 204, "symmetry": "Ag", "relative_intensity": null, "raman_active": true, "kinetic_energy": "Ge 50%, Y 29%, O 20%", "motion": "shifts GeO₄ groups"}, {"frequency_cm-1": 204, "symmetry": "Bg", "relative_intensity": null, "raman_active": true, "kinetic_energy": "O 51%, Y 38%"}, {"frequency_cm-1": 207, "symmetry": "Bu (⊥ b)", "relative_intensity": 0, "raman_active": false, "kinetic_energy": "Y 65%, O 25%"}, {"frequency_cm-1": 214, "symmetry": "Bg", "relative_intensity": null, "raman_active": true, "kinetic_energy": "Y 74%, O 24%"}, {"frequency_cm-1": 219, "symmetry": "Au (∥ b)", "relative_intensity": 0, "raman_active": false, "kinetic_energy": "Y 52%, O 44%"}, {"frequency_cm-1": 224, "symmetry": "Bu (⊥ b)", "relative_intensity": 16, "raman_active": false, "kinetic_energy": "O 60%, Y 30%"}, {"frequency_cm-1": 226, "symmetry": "Ag", "relative_intensity": null, "raman_active": true, "kinetic_energy": "O 86%"}, {"frequency_cm-1": 228, "symmetry": "Bg", "relative_intensity": null, "raman_active": true, "kinetic_energy": "O 53%, Y 37%"}, {"frequency_cm-1": 233, "symmetry": "Bu (⊥ b)", "relative_intensity": 14, "raman_active": false, "kinetic_energy": "O 51%, Y 40%"}, {"frequency_cm-1": 236, "symmetry": "Au (∥ b)", "relative_intensity": 36, "raman_active": false, "kinetic_energy": "O 68%, Y 24%", "motion": "stretches Y–O"}, {"frequency_cm-1": 238, "symmetry": "Ag", "relative_intensity": null, "raman_active": true, "kinetic_energy": "Y 42%, O 32%, Ge 25%"}, {"frequency_cm-1": 245, "symmetry": "Bg", "relative_intensity": null, "raman_active": true, "kinetic_energy": "O 64%, Ge 22%"}, {"frequency_cm-1": 257, "symmetry": "Ag", "relative_intensity": null, "raman_active": true, "kinetic_energy": "O 60%, Y 23%, Ge 17%"}, {"frequency_cm-1": 260, "symmetry": "Bu (⊥ b)", "relative_intensity": 32, "raman_active": false, "kinetic_energy": "Y 64%, O 31%"}, {"frequency_cm-1": 269, "symmetry": "Bg", "relative_intensity": null, "raman_active": true, "kinetic_energy": "Y 62%, O 32%", "motion": "stretches Y–O"}, {"frequency_cm-1": 277, "symmetry": "Au (∥ b)", "relative_intensity": 28, "raman_active": false, "kinetic_energy": "O 58%, Y 33%", "motion": "stretches Y–O"}, {"frequency_cm-1": 281, "symmetry": "Bu (⊥ b)", "relative_intensity": 12, "raman_active": false, "kinetic_energy": "O 48%, Y 37%, Ge 15%"}, {"frequency_cm-1": 288, "symmetry": "Bu (⊥ b)", "relative_intensity": 0, "raman_active": false, "kinetic_energy": "O 63%, Ge 24%", "motion": "stretches Y–O"}, {"frequency_cm-1": 291, "symmetry": "Ag", "relative_intensity": null, "raman_active": true, "kinetic_energy": "O 48%, Y 27%, Ge 25%", "motion": "stretches Y–O"}, {"frequency_cm-1": 292, "symmetry": "Bg", "relative_intensity": null, "raman_active": true, "kinetic_energy": "O 49%, Y 40%"}, {"frequency_cm-1": 295, "symmetry": "Au (∥ b)", "relative_intensity": 3, "raman_active": false, "kinetic_energy": "O 79%", "motion": "stretches Y–O"}, {"frequency_cm-1": 305, "symmetry": "Bg", "relative_intensity": null, "raman_active": true, "kinetic_energy": "Y 60%, O 37%"}, {"frequency_cm-1": 311, "symmetry": "Ag", "relative_intensity": null, "raman_active": true, "kinetic_energy": "O 95%", "motion": "turns GeO₄ groups"}, {"frequency_cm-1": 311, "symmetry": "Bu (⊥ b)", "relative_intensity": 30, "raman_active": false, "kinetic_energy": "O 71%", "motion": "stretches Y–O"}, {"frequency_cm-1": 314, "symmetry": "Au (∥ b)", "relative_intensity": 0, "raman_active": false, "kinetic_energy": "O 76%, Y 22%"}, {"frequency_cm-1": 324, "symmetry": "Bu (⊥ b)", "relative_intensity": 70, "raman_active": false, "kinetic_energy": "O 79%", "motion": "stretches Y–O"}, {"frequency_cm-1": 326, "symmetry": "Bg", "relative_intensity": null, "raman_active": true, "kinetic_energy": "O 82%", "motion": "stretches Y–O"}, {"frequency_cm-1": 352, "symmetry": "Ag", "relative_intensity": null, "raman_active": true, "kinetic_energy": "O 91%", "motion": "stretches Y–O"}, {"frequency_cm-1": 353, "symmetry": "Au (∥ b)", "relative_intensity": 41, "raman_active": false, "kinetic_energy": "O 76%, Ge 16%", "motion": "bends GeO₄ groups"}, {"frequency_cm-1": 357, "symmetry": "Bg", "relative_intensity": null, "raman_active": true, "kinetic_energy": "O 92%", "motion": "stretches Y–O"}, {"frequency_cm-1": 360, "symmetry": "Ag", "relative_intensity": null, "raman_active": true, "kinetic_energy": "O 88%", "motion": "stretches Y–O"}, {"frequency_cm-1": 363, "symmetry": "Bu (⊥ b)", "relative_intensity": 100, "raman_active": false, "kinetic_energy": "O 78%, Ge 16%", "motion": "bends GeO₄ groups"}, {"frequency_cm-1": 363, "symmetry": "Au (∥ b)", "relative_intensity": 43, "raman_active": false, "kinetic_energy": "O 78%, Ge 16%", "motion": "stretches Y–O"}, {"frequency_cm-1": 369, "symmetry": "Ag", "relative_intensity": null, "raman_active": true, "kinetic_energy": "O 95%", "motion": "bends GeO₄ groups"}, {"frequency_cm-1": 376, "symmetry": "Bu (⊥ b)", "relative_intensity": 13, "raman_active": false, "kinetic_energy": "O 87%", "motion": "stretches Y–O"}, {"frequency_cm-1": 387, "symmetry": "Bg", "relative_intensity": null, "raman_active": true, "kinetic_energy": "O 86%", "motion": "bends GeO₄ groups"}, {"frequency_cm-1": 397, "symmetry": "Au (∥ b)", "relative_intensity": 8, "raman_active": false, "kinetic_energy": "O 78%", "motion": "bends GeO₄ groups"}, {"frequency_cm-1": 407, "symmetry": "Bg", "relative_intensity": null, "raman_active": true, "kinetic_energy": "O 78%", "motion": "bends GeO₄ groups"}, {"frequency_cm-1": 410, "symmetry": "Bu (⊥ b)", "relative_intensity": 4, "raman_active": false, "kinetic_energy": "O 95%", "motion": "stretches Y–O"}, {"frequency_cm-1": 411, "symmetry": "Au (∥ b)", "relative_intensity": 0, "raman_active": false, "kinetic_energy": "O 83%"}, {"frequency_cm-1": 418, "symmetry": "Bg", "relative_intensity": null, "raman_active": true, "kinetic_energy": "O 80%, Ge 16%", "motion": "bends GeO₄ groups"}, {"frequency_cm-1": 420, "symmetry": "Ag", "relative_intensity": null, "raman_active": true, "kinetic_energy": "O 97%", "motion": "stretches Y–O"}, {"frequency_cm-1": 428, "symmetry": "Au (∥ b)", "relative_intensity": 22, "raman_active": false, "kinetic_energy": "O 95%", "motion": "bends GeO₄ groups"}, {"frequency_cm-1": 437, "symmetry": "Bg", "relative_intensity": null, "raman_active": true, "kinetic_energy": "O 92%", "motion": "stretches Y–O"}, {"frequency_cm-1": 455, "symmetry": "Bu (⊥ b)", "relative_intensity": 16, "raman_active": false, "kinetic_energy": "O 94%", "motion": "bends GeO₄ groups"}, {"frequency_cm-1": 459, "symmetry": "Ag", "relative_intensity": null, "raman_active": true, "kinetic_energy": "O 86%", "motion": "bends GeO₄ groups"}, {"frequency_cm-1": 465, "symmetry": "Ag", "relative_intensity": null, "raman_active": true, "kinetic_energy": "O 89%", "motion": "bends GeO₄ groups"}, {"frequency_cm-1": 480, "symmetry": "Bg", "relative_intensity": null, "raman_active": true, "kinetic_energy": "O 89%", "motion": "stretches Y–O"}, {"frequency_cm-1": 486, "symmetry": "Bu (⊥ b)", "relative_intensity": 23, "raman_active": false, "kinetic_energy": "O 90%", "motion": "stretches Y–O"}, {"frequency_cm-1": 488, "symmetry": "Au (∥ b)", "relative_intensity": 13, "raman_active": false, "kinetic_energy": "O 91%", "motion": "bends GeO₄ groups"}, {"frequency_cm-1": 513, "symmetry": "Ag", "relative_intensity": null, "raman_active": true, "kinetic_energy": "O 96%", "motion": "stretches Y–O"}, {"frequency_cm-1": 520, "symmetry": "Bu (⊥ b)", "relative_intensity": 9, "raman_active": false, "kinetic_energy": "O 94%", "motion": "stretches Y–O"}, {"frequency_cm-1": 535, "symmetry": "Au (∥ b)", "relative_intensity": 0, "raman_active": false, "kinetic_energy": "O 98%", "motion": "stretches Y–O"}, {"frequency_cm-1": 556, "symmetry": "Bg", "relative_intensity": null, "raman_active": true, "kinetic_energy": "O 97%", "motion": "stretches Y–O"}, {"frequency_cm-1": 672, "symmetry": "Au (∥ b)", "relative_intensity": 5, "raman_active": false, "kinetic_energy": "O 89%", "motion": "stretches Ge–O antisymmetrically"}, {"frequency_cm-1": 679, "symmetry": "Bu (⊥ b)", "relative_intensity": 75, "raman_active": false, "kinetic_energy": "O 89%", "motion": "stretches Ge–O antisymmetrically"}, {"frequency_cm-1": 680, "symmetry": "Ag", "relative_intensity": null, "raman_active": true, "kinetic_energy": "O 89%", "motion": "stretches Ge–O antisymmetrically"}, {"frequency_cm-1": 684, "symmetry": "Bg", "relative_intensity": null, "raman_active": true, "kinetic_energy": "O 88%", "motion": "stretches Ge–O antisymmetrically"}, {"frequency_cm-1": 714, "symmetry": "Bu (⊥ b)", "relative_intensity": 70, "raman_active": false, "kinetic_energy": "O 87%", "motion": "stretches Ge–O antisymmetrically"}, {"frequency_cm-1": 733, "symmetry": "Bg", "relative_intensity": null, "raman_active": true, "kinetic_energy": "O 88%", "motion": "stretches Ge–O antisymmetrically"}, {"frequency_cm-1": 735, "symmetry": "Au (∥ b)", "relative_intensity": 0, "raman_active": false, "kinetic_energy": "O 88%", "motion": "stretches Ge–O antisymmetrically"}, {"frequency_cm-1": 740, "symmetry": "Ag", "relative_intensity": null, "raman_active": true, "kinetic_energy": "O 88%", "motion": "stretches Ge–O"}, {"frequency_cm-1": 771, "symmetry": "Au (∥ b)", "relative_intensity": 77, "raman_active": false, "kinetic_energy": "O 84%, Ge 16%", "motion": "stretches Ge–O antisymmetrically"}, {"frequency_cm-1": 780, "symmetry": "Bu (⊥ b)", "relative_intensity": 13, "raman_active": false, "kinetic_energy": "O 88%", "motion": "stretches Ge–O"}, {"frequency_cm-1": 781, "symmetry": "Ag", "relative_intensity": null, "raman_active": true, "kinetic_energy": "O 81%, Ge 19%", "motion": "stretches Ge–O antisymmetrically"}, {"frequency_cm-1": 797, "symmetry": "Bg", "relative_intensity": null, "raman_active": true, "kinetic_energy": "O 95%", "motion": "stretches Ge–O"}, {"frequency_cm-1": 810, "symmetry": "Au (∥ b)", "relative_intensity": 11, "raman_active": false, "kinetic_energy": "O 96%", "motion": "stretches Ge–O"}, {"frequency_cm-1": 826, "symmetry": "Bg", "relative_intensity": null, "raman_active": true, "kinetic_energy": "O 87%", "motion": "stretches Ge–O antisymmetrically"}, {"frequency_cm-1": 834, "symmetry": "Ag", "relative_intensity": null, "raman_active": true, "kinetic_energy": "O 96%", "motion": "stretches Ge–O"}, {"frequency_cm-1": 835, "symmetry": "Bu (⊥ b)", "relative_intensity": 4, "raman_active": false, "kinetic_energy": "O 92%", "motion": "stretches Ge–O"}]}, "structure": {"cell": {"a": 9.33, "b": 6.914, "c": 6.77, "beta": 99.67}, "sites": [["Y", "4e", 0.0303, 0.1193, 0.2299], ["Y", "4e", 0.3496, 0.142, 0.9911], ["Ge", "4e", 0.2993, 0.6009, 0.9911], ["O", "4e", 0.105, 0.1206, 0.918], ["O", "4e", 0.1092, 0.6462, 0.9743], ["O", "4e", 0.2817, 0.0673, 0.2877], ["O", "4e", 0.3617, 0.0717, 0.6724], ["O", "4e", 0.4017, 0.691, 0.4921]], "relaxed_in": "r²SCAN", "starting_structure": "a calculated one from the Alexandria database"}, "ground_state": {"method": "r²SCAN", "program": "dft", "energy_above_hull_meV_per_atom": 0, "magnetic_order": "none"}, "notes_on_the_results": {"notes": ["The Born charges, as means over directions and each element's atoms, are 3.76 for Y, 3.28 for Ge and −2.16 for O. A line's dipole needn't follow from the mean Born charges, since their principal values run from −3.09 to −1.23 for O."]}, "run_times": {"this_property": ["r²SCAN DFPT Γ-point phonons, permittivity and Born charges with their ground state (32 atoms, 24 k-points, further k-points of its own for the field's response): 94 s on 16 vCPUs (AMD EPYC)."]}}